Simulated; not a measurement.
{"formula": "AgPbF6", "space_group": "P-1", "property": "band gap", "method": {"name": "HSE06, without phonons or spin–orbit coupling, but for the values that name the coupling", "program": "dft", "known_error": "We have no test on such magnets, and in our tests on 44 magnetic insulators of 3d metals HSE06 missed the measured gap by 0.7 eV on average."}, "notes": ["Whether the gap is direct is judged in the zone of the magnetic cell, which is twice as large as the crystal's primitive cell and folds its bands.", "That is with the moments along c, and is only an estimate, since a magnet's band edges may be other states in the two methods.", "The remaining notes are on the crystal's structure and ground state.", "r²SCAN can choose the wrong magnetic order, or give one to a crystal that really has none."], "structure": {"cell": {"a": 5.189, "b": 5.221, "c": 5.785, "alpha": 88.93, "beta": 65.84, "gamma": 61.49}, "sites": [["Ag", "1a", 0, 0, 0], ["Pb", "1g", 0, 0.5, 0.5], ["F", "2i", 0.1368, 0.1096, 0.2613], ["F", "2i", 0.1702, 0.2424, 0.7484], ["F", "2i", 0.4539, 0.4332, 0.2724]], "relaxed_in": "r²SCAN", "starting_structure": "a calculated one from the Materials Project"}, "values": {"band_gap_eV": 2.78, "gap_type": "indirect", "least_direct_gap_eV": 2.82, "band_gap_with_spin_orbit_eV": 2.76, "sizes_of_the_largest_moments_within_atomic_spheres_μB": {"Ag": 0.65}}, "ground_state": {"method": "r²SCAN", "program": "dft", "energy_above_hull_meV_per_atom": 2, "band_gap_eV": 1.03, "band_gap_with_spin_orbit_eV": 1.01, "magnetic_order": "antiferromagnetic"}, "notes_on_the_results": {"notes": ["The gap with spin–orbit coupling is HSE06's, less the 0.02 eV that the coupling takes from the gap in r²SCAN on this structure."]}, "run_times": {"this_property": ["HSE06 single point with band energies (16 atoms, 36 k-points, bands at 8 k-points, spin-polarised): 35 s on 16 vCPUs (AMD EPYC)."]}}